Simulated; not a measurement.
{"formula": "La12ZnSi5", "space_group": "Immm", "property": "electric field gradients and quadrupole couplings", "method": {"name": "r²SCAN", "program": "dft", "known_error": "In our tests on 74 crystals, 83 quadrupole couplings of various elements lay typically 10% from the measured ones, and within 25% four times in five, though small ones can be far off."}, "notes": ["The gradients are for atoms at rest. Vzz is the tensor's principal value of largest size. A coupling is the size of eQVzz/h, for the isotope's tabulated quadrupole moment Q (Stone, IAEA, INDC(NDS)-0833, 2021). A site's number counts its element's sites in the structure's order."], "caution": "Some of these results are doubtful; see the notes after them.", "structure": {"cell": {"a": 9.976, "b": 10.344, "c": 10.513}, "sites": [["La", "8l", 0, 0.1992, 0.2548], ["La", "8m", 0.2879, 0, 0.1758], ["La", "8n", 0.2383, 0.3256, 0], ["Zn", "2a", 0, 0, 0], ["Si", "2c", 0.5, 0.5, 0], ["Si", "4h", 0, 0.3793, 0.5], ["Si", "4j", 0.5, 0, 0.3872]], "relaxed_in": "r²SCAN", "starting_structure": "a calculated one from the Alexandria database"}, "values": {"sites": {"La1": {"Vzz_1e21_V_per_m2": 15.5, "asymmetry": 0.55, "Vzz_axis": "along a", "isotope": "139La", "quadrupole_coupling_size_MHz": 77.3, "highest_NQR_line_MHz": 16.0}, "La2": {"Vzz_1e21_V_per_m2": -8.41, "asymmetry": 0.82, "Vzz_axis": "along its bonds to Si and Zn", "isotope": "139La", "quadrupole_coupling_size_MHz": 41.9, "highest_NQR_line_MHz": 8.33}, "La3": {"Vzz_1e21_V_per_m2": -11.0, "asymmetry": 0.58, "Vzz_axis": "towards a neighbouring Si", "isotope": "139La", "quadrupole_coupling_size_MHz": 54.7, "highest_NQR_line_MHz": 11.3}, "Zn": {"Vzz_1e21_V_per_m2": -0.52, "asymmetry": 0.44, "isotope": "67Zn", "quadrupole_coupling_size_MHz": 1.53, "highest_NQR_line_MHz": 0.444}, "Si1": {"Vzz_1e21_V_per_m2": 2.13, "asymmetry": 0.73}, "Si2": {"Vzz_1e21_V_per_m2": 3.35, "asymmetry": 0.04}, "Si3": {"Vzz_1e21_V_per_m2": -1.52, "asymmetry": 0.29}}}, "ground_state": {"method": "r²SCAN", "program": "dft", "energy_above_hull_meV_per_atom": 50, "magnetic_order": "none"}, "notes_on_the_results": {"notes": ["At Zn, Si1, Si2 and Si3, a coarser mesh of k-points may change the gradient by up to a quarter, or by 0.04 × 10²¹ V/m² where it is small.", "Where the asymmetry is near 1, Vzz's sign and axis say little."]}, "run_times": {"this_property": ["r²SCAN single point with electric field gradients, 2 runs (18 atoms): 23 s (192 k-points) and 31 s (7×7×7 k-mesh) on 16 vCPUs (AMD EPYC)."]}}